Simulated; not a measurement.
{"formula": "Sr2CaPtO6", "space_group": "P2_1/c", "property": "plasma frequency and Fermi velocity", "method": {"name": "r²SCAN", "program": "The DFT code and BoltzTraP2 26.3.1", "known_error": "In our tests on 28 metals, its plasma frequencies missed the measured ones by 13% in the median and were mostly too high, most of all in the magnets Fe and FeSn, at 1.7 and 2.6 times the measured."}, "notes": ["BoltzTraP2 interpolated the bands from 534 irreducible k-points. The sums over the Fermi surface are at 300 K, without spin–orbit coupling. The plasma frequency is Drude's, unscreened. All electrons are taken to have one mean free path λ, which isn't calculated. Correlations that make electrons heavier are left out.", "These are the figures of the magnetic order that is given, and can change much with that order.", "The remaining notes are on the crystal's structure and ground state.", "Without a U, r²SCAN can turn an insulating oxide or halide with moments into a metal.", "The magnetic orders were compared without spin–orbit coupling, which is strong on Pt, and can change which is lowest.", "r²SCAN can give a metal moments that are too large, or that the real one lacks, and can choose the wrong order."], "caution": "The crystal's structure or ground state is in some doubt; see the notes after the results.", "structure": {"cell": {"a": 5.76, "b": 5.857, "c": 9.974, "beta": 124.85}, "sites": [["Sr", "4e", 0.2597, 0.0439, 0.75], ["Ca", "2a", 0, 0, 0], ["Pt", "2d", 0.5, 0, 0.5], ["O", "4e", 0.1921, 0.0215, 0.2696], ["O", "4e", 0.2682, 0.6917, 0.0391], ["O", "4e", 0.3558, 0.229, 0.0436]], "relaxed_in": "r²SCAN", "starting_structure": "a calculated one from the Alexandria database"}, "values": {"plasma_frequency_eV": 1.27, "rms_fermi_velocity_1e5_m_per_s": 1.51, "resistivity_times_mean_free_path_1e-16_ohm_m2": 50.3, "lowest_plasma_frequency_eV": 1.23, "highest_plasma_frequency_eV": 1.29, "resistivity_times_mean_free_path_along_best_axis_1e-16_ohm_m2": 49.1, "resistivity_times_mean_free_path_along_worst_axis_1e-16_ohm_m2": 52.1, "spin_polarisation_of_current_percent": -100}, "ground_state": {"method": "r²SCAN", "program": "dft", "energy_above_hull_meV_per_atom": 26, "magnetic_order": "ferromagnetic"}, "notes_on_the_results": {"notes": ["The plasma frequency is 1.23 eV at 26° from the normal to the bc plane and 1.29 across that direction, with a root mean square of 1.27.", "The resistivity times λ is 49.1 × 10⁻¹⁶ Ω m² along b, 49.7 at 6° from a and 52.1 at 6° from the normal to the ab plane, with a harmonic mean of 50.3.", "The mean plasma frequency is 0.00 eV for the majority spin and 1.27 eV for the minority spin, which add in squares. In these sums the two spins have 0.00 and 0.37 states per eV and atom. With one relaxation time, the current's spin polarisation is 100%, in favour of the minority spin.", "The remaining notes are on the crystal's structure and ground state.", "Spin–orbit coupling takes the ground state's density of states at the Fermi level from 0.38 to 0.26 per eV per atom.", "By the formula's charges, its Pt has four 5d electrons, and in an octahedron spin–orbit coupling usually leaves such an ion with no moment (J = 0). So the real crystal may well have no moments on Pt, and no order of them. In our tests K₂OsBr₆ and Ba₂YIrO₆ kept their moments even with the coupling, though both are really non-magnetic (Warzanowski et al., doi:10.1103/PhysRevB.108.125120, 2023; and Hammerath et al., arXiv:1707.06027, 2017)."]}, "run_times": {"this_property": ["r²SCAN single point with band energies, 5 runs (20 atoms, 400 k-points, spin-polarised): from 56 s to 1.9 min (both of those: bands at 320 k-points) on 16 vCPUs (AMD EPYC), summing to 6.5 min.", "BoltzTraP2, band interpolation and Boltzmann transport, 3 runs (20 atoms, 10 bands): from 4 s (84 irreducible k-points) to 5 s (534 irreducible k-points) on 4 vCPUs (AMD EPYC), summing to 13 s.", "Together these used 1.7 vCPU-hours."]}}